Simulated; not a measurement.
{"material": "amorphous SiO₂/largely crystalline HfO₂ with an oxide layer of 75% Al and 25% La", "family": "dipole layers between amorphous silica and largely crystalline hafnia", "design": {"dopant": "Al", "codopant": "La", "share": 25}, "added_cations_1e14_per_cm2": {"Al": 5.44, "La": 1.81}, "method": "Learned potentials made this structure. NEP89 quenched the two films, and PET-MAD relaxed them, and then, with every mass set to 25 u, melted the middle of the stack at 5000 K, held it at 3200 K for 4.5 ps, cooled it to 1400 K in 9 ps and then to 100 K, and relaxed it. r²SCAN at 500 eV (PAW, Γ point, dipole correction) then relaxed it for up to 12 steps, towards 0.12 eV/Å. Atoms tagged 0 stayed where the potentials put them, and those tagged 2 moved as one body. The undoped stacks' and crystalline oxides' values were calculated beforehand in the DFT code, with the same PAW files. A threshold shift is the vacuum step of a blank, which is the same stack with a layer of HfO₂, less this stack's.", "check_against_measurements": "This method missed its check: for six elements, differences between mean shifts were 0.32 V off, where 0.25 was allowed and predicting no change gives 0.44. That supports a large change's direction, and not its size. The other quantities are unchecked. Measured with Al alone, in other stacks: +40 mV for each 10¹⁴/cm² (Suarez-Segovia et al., IEEE Electron Device Letters), and +0.12 V for 0.56 nm of its oxide (Zheng et al., IEEE Transactions on Electron Devices, 2022).", "limits": "There is no silicon channel, gate metal or fixed charge, and the layer was put at the interface by hand. The potentials have no explicit long-range electrostatics. PET-MAD's energies favour large dipoles more than r²SCAN's do, so it probably exaggerates differences between layers. The slab's free faces can set its gap. The melt's height is fixed by an assumed volume for each oxide, which the added thickness mostly repeats.", "note": "This is one small glass. Its step scatters from glass to glass by 0.6 to 1.2 V, depending on the layer, so only the mean of many is a prediction. A state's shares are as the DFT code divides it among the atoms, and another division would give other shares.", "zero_of_the_shifts": "The blank only adds HfO₂ to HfO₂, which should shift nothing, yet its vacuum step lies 0.26 ± 0.05 V from that of the stack with no layer, for an unknown cause. So the zero of these shifts is unsure by about that much, and those from the blank were mostly more negative than the measured ones. This layer's mean shift is negative from the blank and positive from the stack with no layer, so the calculation doesn't show which way it moves a threshold.", "threshold_shift_of_all_cells_V": {"mean": -0.22, "standard_error": 0.081, "cells": 126, "mean_from_the_stack_with_no_layer": 0.052}, "r2SCAN": {"vacuum_step_hafnia_less_silica_eV": -3.799, "slab_gap_eV": 2.397, "highest_filled_state_shares": {"Si": 0.03, "O": 0.95, "Hf": 0.0, "Al": 0.01, "La": 0.0}, "lowest_empty_state_shares": {"Si": 0.0, "O": 0.41, "Hf": 0.59, "Al": 0.0, "La": 0.0}, "threshold_shift_V": 2.291, "largest_force_left_eV_per_angstrom": 0.046, "dopants": {"Al": {"effective_coordination_number": 4.36, "oxygen_bond_angstrom": 1.813, "share_of_its_oxygens_on_Si": 0.57, "share_of_its_oxygens_on_Hf": 0.43}, "La": {"effective_coordination_number": 6.34, "oxygen_bond_angstrom": 2.525, "share_of_its_oxygens_on_Si": 0.31, "share_of_its_oxygens_on_Hf": 0.69}}, "Si_O_Si_bridges": 40, "oxygens_on_one_Si": 16, "O_O_bonds": 0}, "structure_from_the_learned_potentials": {"cell_angstrom": [10.5, 10.5, 29.0], "elements": "Si O O O O O O Si O Si O O Si O Si Si O O O O O O O Si O Si Si Si O Si O O Si O Si O O O Si Si O O O O O O Si Si O O O O O O Si Si O O O O O Si Si O O O O Si O Si O Si O Hf Hf O Hf Hf Hf O O Hf Hf O O Hf Hf O Hf O O O O O O O Hf O Hf Hf O O O Hf O O O O O O Hf O O Hf O O O Hf O O O Hf O O O Hf O Hf O O O O O O O Hf Hf O Hf Hf O O O O O Al La Al O La O O O O O O Al Al O Al O Al O O", "tags": "00010101010100010110011010101001110000010110100111100011001011001011111012222121222122121121212221111221221122111111122222211221112121211221211111111111111111111111", "positions_angstrom": [[4.192, 7.309, 6.595], [10.113, 2.678, 7.271], [5.676, 0.878, 5.473], [4.051, 4.849, 12.454], [7.445, 2.252, 6.978], [4.179, 7.448, 13.018], [2.158, 2.069, 6.749], [4.857, 6.016, 13.219], [2.629, 6.923, 6.367], [1.683, 2.201, 12.865], [1.363, 6.406, 8.695], [2.509, 8.059, 10.611], [7.486, 5.762, 8.929], [6.693, 7.176, 8.816], [5.198, 10.013, 6.292], [8.666, 0.237, 10.158], [8.448, 8.192, 6.728], [7.647, 5.292, 10.447], [8.676, 8.41, 12.582], [10.499, 6.681, 6.328], [5.989, 3.708, 5.605], [3.7, 3.353, 10.407], [2.104, 5.504, 10.907], [3.377, 1.341, 7.545], [0.013, 7.376, 10.784], [1.363, 6.176, 7.067], [0.064, 0.74, 14.931], [5.959, 2.256, 6.355], [4.679, 5.663, 14.863], [1.162, 3.162, 7.431], [6.44, 9.789, 7.313], [6.654, 3.27, 11.736], [1.488, 6.886, 10.245], [9.933, 10.041, 10.961], [8.837, 1.728, 7.575], [5.156, 6.067, 6.235], [8.263, 9.516, 9.131], [6.666, 4.734, 7.975], [5.213, 7.354, 9.433], [1.019, 4.454, 14.878], [4.788, 8.552, 5.688], [5.902, 2.98, 16.993], [4.656, 5.88, 10.056], [4.737, 2.256, 7.455], [9.478, 10.067, 14.919], [1.644, 3.34, 8.986], [6.424, 5.077, 6.381], [4.206, 0.738, 13.262], [7.643, 4.404, 15.456], [5.76, 1.172, 13.091], [1.235, 3.631, 13.511], [8.926, 6.031, 8.246], [8.643, 1.626, 9.183], [3.774, 10.405, 6.961], [7.058, 1.84, 12.366], [7.359, 4.748, 11.93], [4.245, 7.67, 8.192], [7.83, 5.786, 5.88], [5.212, 8.445, 10.576], [1.404, 4.589, 6.744], [7.123, 6.698, 16.337], [10.088, 8.597, 11.803], [8.938, 6.659, 6.735], [8.978, 0.225, 6.963], [7.981, 2.058, 13.72], [2.813, 1.052, 9.042], [1.622, 5.998, 14.774], [2.465, 2.385, 9.972], [1.559, 2.057, 11.267], [3.623, 4.92, 10.886], [6.409, 5.788, 12.786], [8.029, 9.513, 7.521], [2.182, 6.86, 17.989], [9.712, 1.451, 23.101], [4.464, 9.284, 22.0], [0.966, 7.845, 23.524], [6.213, 1.449, 23.101], [3.308, 9.822, 16.214], [9.712, 6.7, 23.1], [4.486, 8.062, 16.322], [2.714, 8.168, 21.707], [7.962, 9.287, 22.003], [2.714, 6.697, 23.097], [4.443, 3.954, 19.888], [0.96, 5.405, 23.466], [0.963, 4.034, 21.998], [9.549, 4.997, 19.266], [7.958, 5.407, 23.473], [3.145, 0.882, 19.537], [6.086, 8.128, 18.472], [7.964, 2.599, 23.527], [7.393, 1.448, 18.74], [6.214, 2.92, 21.712], [1.371, 0.591, 15.981], [7.964, 7.849, 23.527], [4.462, 7.846, 23.526], [7.962, 4.037, 22.001], [5.203, 10.362, 17.165], [5.934, 4.926, 16.357], [6.227, 10.165, 18.943], [9.856, 2.998, 18.573], [2.713, 2.917, 21.706], [4.461, 2.596, 23.525], [3.153, 6.593, 16.099], [7.958, 0.158, 23.476], [9.701, 0.198, 21.516], [1.999, 8.343, 15.599], [8.676, 4.494, 12.79], [0.966, 2.596, 23.525], [2.709, 0.193, 21.515], [2.962, 5.095, 19.12], [8.083, 9.736, 19.912], [4.103, 6.677, 19.733], [6.14, 3.104, 18.964], [4.269, 0.281, 14.823], [1.021, 4.712, 19.772], [0.988, 8.834, 19.933], [0.964, 9.284, 21.999], [9.712, 8.172, 21.712], [6.208, 0.197, 21.515], [0.96, 0.155, 23.468], [4.463, 4.035, 21.998], [2.71, 5.443, 21.514], [8.289, 6.716, 19.662], [9.824, 2.06, 15.62], [6.213, 6.698, 23.1], [6.207, 5.446, 21.514], [6.299, 6.591, 19.648], [10.261, 0.469, 18.382], [2.216, 2.314, 18.623], [4.464, 0.155, 23.471], [3.892, 5.105, 17.27], [6.214, 8.171, 21.712], [4.352, 9.472, 19.944], [9.701, 5.447, 21.514], [9.139, 1.328, 19.646], [0.708, 2.193, 17.278], [9.713, 2.922, 21.712], [2.713, 1.448, 23.098], [2.764, 8.234, 19.343], [4.463, 5.404, 23.47], [7.921, 3.821, 19.94], [9.584, 5.899, 17.528], [9.94, 4.72, 15.034], [1.536, 3.73, 16.224], [8.779, 5.906, 15.914], [9.423, 8.524, 18.357], [3.832, 8.538, 11.634], [6.919, 9.043, 14.949], [6.847, 0.797, 15.646], [4.969, 1.43, 19.38], [6.326, 5.12, 18.36], [0.672, 1.092, 13.481], [9.544, 7.398, 15.128], [3.672, 10.131, 12.264], [7.63, 9.604, 17.318], [8.74, 3.582, 14.286], [0.75, 7.65, 14.509], [7.658, 0.758, 11.339], [6.379, 8.349, 16.57], [2.67, 9.966, 18.164], [8.521, 8.688, 14.279], [3.228, 2.021, 13.275], [0.698, 8.511, 13.025]]}, "structure_after_r2SCAN": {"cell_angstrom": [10.5, 10.5, 29.0], "elements": "Si O O O O O O Si O Si O O Si O Si Si O O O O O O O Si O Si Si Si O Si O O Si O Si O O O Si Si O O O O O O Si Si O O O O O O Si Si O O O O O Si Si O O O O Si O Si O Si O Hf Hf O Hf Hf Hf O O Hf Hf O O Hf Hf O Hf O O O O O O O Hf O Hf Hf O O O Hf O O O O O O Hf O O Hf O O O Hf O O O Hf O O O Hf O Hf O O O O O O O Hf Hf O Hf Hf O O O O O Al La Al O La O O O O O O Al Al O Al O Al O O", "tags": "00010101010100010110011010101001110000010110100111100011001011001011111012222121222122121121212221111221221122111111122222211221112121211221211111111111111111111111", "positions_angstrom": [[4.192, 7.309, 6.595], [10.113, 2.678, 7.271], [5.676, 0.878, 5.473], [4.103, 4.82, 12.419], [7.445, 2.252, 6.978], [4.244, 7.412, 13.02], [2.158, 2.069, 6.749], [4.933, 5.98, 13.159], [2.629, 6.923, 6.367], [1.694, 2.179, 12.783], [1.363, 6.406, 8.695], [2.526, 8.017, 10.643], [7.486, 5.762, 8.929], [6.693, 7.176, 8.816], [5.198, 10.013, 6.292], [8.686, 0.232, 10.132], [8.448, 8.192, 6.728], [7.696, 5.285, 10.44], [8.711, 8.379, 12.532], [10.499, 6.681, 6.328], [5.989, 3.708, 5.605], [3.726, 3.34, 10.383], [2.12, 5.47, 10.908], [3.377, 1.341, 7.545], [0.039, 7.353, 10.785], [1.363, 6.176, 7.067], [0.057, 0.753, 14.801], [5.959, 2.256, 6.355], [4.761, 5.597, 14.798], [1.162, 3.162, 7.431], [6.44, 9.789, 7.313], [6.678, 3.256, 11.696], [1.51, 6.856, 10.242], [9.967, 10.042, 10.927], [8.837, 1.728, 7.575], [5.156, 6.067, 6.235], [8.263, 9.516, 9.131], [6.666, 4.734, 7.975], [5.213, 7.354, 9.433], [1.083, 4.468, 14.76], [4.788, 8.552, 5.688], [5.973, 2.905, 16.88], [4.673, 5.88, 10.058], [4.737, 2.256, 7.455], [9.407, 10.145, 14.831], [1.644, 3.34, 8.986], [6.424, 5.077, 6.381], [4.21, 0.733, 13.219], [7.773, 4.334, 15.435], [5.758, 1.161, 13.007], [1.242, 3.608, 13.42], [8.926, 6.031, 8.246], [8.643, 1.626, 9.183], [3.774, 10.405, 6.961], [7.072, 1.827, 12.308], [7.437, 4.705, 11.907], [4.245, 7.67, 8.192], [7.83, 5.786, 5.88], [5.224, 8.441, 10.583], [1.404, 4.589, 6.744], [7.212, 6.649, 16.238], [10.121, 8.602, 11.756], [8.938, 6.659, 6.735], [8.978, 0.225, 6.963], [7.97, 2.032, 13.68], [2.813, 1.052, 9.042], [1.715, 5.993, 14.634], [2.487, 2.389, 9.937], [1.565, 2.039, 11.207], [3.643, 4.905, 10.857], [6.494, 5.746, 12.782], [8.029, 9.513, 7.521], [2.283, 6.772, 17.9], [9.85, 1.374, 22.967], [4.603, 9.207, 21.866], [1.104, 7.768, 23.391], [6.352, 1.372, 22.968], [3.419, 9.739, 16.111], [9.85, 6.623, 22.966], [4.561, 7.993, 16.235], [2.852, 8.091, 21.574], [8.1, 9.21, 21.87], [2.852, 6.62, 22.963], [4.575, 3.887, 19.767], [1.098, 5.327, 23.333], [1.102, 3.956, 21.865], [9.672, 4.923, 19.14], [8.097, 5.33, 23.34], [3.27, 0.816, 19.395], [6.196, 8.047, 18.369], [8.103, 2.522, 23.394], [7.509, 1.374, 18.579], [6.352, 2.842, 21.578], [1.351, 0.575, 15.856], [8.103, 7.771, 23.394], [4.601, 7.768, 23.392], [8.1, 3.96, 21.868], [5.306, 10.246, 17.082], [6.044, 4.861, 16.252], [6.352, 10.094, 18.823], [9.957, 2.939, 18.426], [2.852, 2.84, 21.573], [4.6, 2.519, 23.392], [3.242, 6.514, 15.979], [8.097, 0.081, 23.342], [9.84, 0.121, 21.383], [2.077, 8.293, 15.542], [8.749, 4.398, 12.755], [1.104, 2.518, 23.391], [2.847, 0.116, 21.381], [3.094, 5.031, 18.996], [8.218, 9.678, 19.794], [4.232, 6.613, 19.628], [6.264, 3.026, 18.827], [4.326, 0.346, 14.806], [1.146, 4.61, 19.66], [1.133, 8.774, 19.814], [1.102, 9.206, 21.866], [9.85, 8.095, 21.578], [6.347, 0.12, 21.382], [1.098, 0.078, 23.335], [4.602, 3.958, 21.865], [2.848, 5.366, 21.381], [8.407, 6.643, 19.566], [9.889, 2.148, 15.44], [6.352, 6.62, 22.967], [6.346, 5.369, 21.38], [6.424, 6.512, 19.526], [10.378, 0.419, 18.246], [2.338, 2.238, 18.461], [4.602, 0.077, 23.338], [4.018, 5.052, 17.177], [6.353, 8.093, 21.579], [4.482, 9.413, 19.815], [9.839, 5.37, 21.381], [9.251, 1.251, 19.494], [0.824, 2.182, 17.127], [9.851, 2.844, 21.578], [2.852, 1.371, 22.965], [2.898, 8.165, 19.202], [4.601, 5.326, 23.336], [8.055, 3.735, 19.82], [9.695, 5.871, 17.432], [10.023, 4.772, 14.934], [1.627, 3.754, 16.112], [8.864, 5.886, 15.821], [9.526, 8.438, 18.178], [3.855, 8.504, 11.639], [6.946, 8.987, 14.858], [6.884, 0.761, 15.505], [5.088, 1.366, 19.271], [6.473, 5.038, 18.248], [0.671, 1.064, 13.359], [9.631, 7.442, 15.118], [3.65, 10.083, 12.324], [7.741, 9.516, 17.219], [8.863, 3.494, 14.26], [0.829, 7.633, 14.433], [7.684, 0.724, 11.327], [6.456, 8.294, 16.467], [2.775, 9.905, 18.036], [8.565, 8.678, 14.213], [3.23, 2.015, 13.235], [0.719, 8.554, 13.002]]}, "run_times": ["melt and quench of 2 cells with the learned potential PET-MAD, 64 runs (164 atoms): 3,128 to 5,920 s each on 4 vCPUs (AMD EPYC).", "r²SCAN relaxation, 128 runs (164 atoms): 128 to 1,549 s each on 16 vCPUs (AMD EPYC, Intel Xeon).", "HSE06 single point, 4 runs (164 atoms): 584 to 747 s each on 16 vCPUs (Intel Xeon)."]}